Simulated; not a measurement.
{"formula": "Cu(BF4)F", "space_group": "C2/c", "property": "altermagnetism and spin splitting", "method": {"name": "r²SCAN+U (U = 3 eV on Cu)", "program": "dft", "known_error": "Its classing of a given order agreed with a second analysis for all 137 antiferromagnets in our tests, and r²SCAN overstated the largest splitting by 40% in the one metal that we set against photoemission (Yang et al., arXiv:2405.12575)."}, "notes": ["These values belong to the calculated collinear order, which may well not be the real one, and another order would have others.", "A mean splitting is over a k-mesh with points where symmetry allows no splitting, which in our tests made it typically 5% too low, and can hide most of a small one.", "The remaining notes are on the crystal's structure and ground state.", "In our tests on five chlorides and bromides, the gap in r²SCAN with a U was up to 1.5 eV too narrow. We have tested no fluoride, whose gap may be several eV too narrow.", "r²SCAN+U can choose the wrong magnetic order, or give one to a crystal that really has none."], "caution": "Some of these results are doubtful; see the notes after them.", "values": {"is_altermagnet": true, "largest_spin_moment_within_a_sphere_μB": 0.8, "wave_type": "d", "mean_splitting_in_the_top_1_eV_of_filled_states_eV": 0.047, "mean_splitting_in_the_bottom_1_eV_of_empty_states_eV": 0.036, "largest_splitting_in_those_filled_states_eV": 0.197, "is_clearly_below_other_sorts_of_order": false, "best_other_order_less_best_altermagnet_meV_per_magnetic_atom": -0.2}, "structure": {"cell": {"a": 6.851, "b": 8.025, "c": 6.832, "beta": 115.12}, "sites": [["Cu", "4a", 0, 0, 0], ["B", "4e", 0, 0.3356, 0.25], ["F", "4e", 0, 0.9122, 0.25], ["F", "8f", 0.0909, 0.2331, 0.1426], ["F", "8f", 0.1609, 0.4345, 0.4006]], "relaxed_in": "r²SCAN+U (U = 3 eV on Cu)", "starting_structure": "a calculated one from the Alexandria database"}, "ground_state": {"method": "r²SCAN+U", "program": "dft", "energy_above_hull_meV_per_atom": 0, "magnetic_order": "antiferromagnetic"}, "notes_on_the_results": {"notes": ["In the calculated order, spins are opposed in all of the Cu–Cu pairs at 3.42 Å. The real crystal's pattern can be another.", "It is an altermagnet, of d-wave type. No translation or inversion takes one spin's atoms to the other's, but a twofold rotation does. So the two spins' bands are split, with a sign that changes across two surfaces through Γ. Of the orders that were searched, the best that isn't an altermagnet lies within 0.5 meV per Cu of it, which is too close to rank. That compares the best order of each sort on the structure and k-points of the search's rougher runs, and so leaves out what each gains by relaxing. An order that alternates from cell to cell is no altermagnet. For each of the 5 distinct ways to double the cell, the one that is most like this order was also run, with no atom moved from this order's own relaxed structure. The lowest of those, which alternates across the (010) planes, lies within 0.5 meV per Cu of it, which is too close to rank. The energy that is given for the best other order counts the lowest of the doubled cells too.", "The splittings leave out spin–orbit coupling, and are between each band and the same band of the other spin at its k-point. The largest splitting found in the top 1 eV of the filled states is 0.20 eV, between −1.02 and −0.82 eV from the valence top, at a point near k = (0.5, 0.5, −0.3). Bands are paired in order of energy, which understates a splitting where they cross. Here k is in the reciprocal axes of the conventional cell.", "The remaining notes are on the crystal's structure and ground state.", "Learned potentials relaxed some other structures of this formula and put them higher, and DFT didn't calculate them, so one may still be lower."]}, "run_times": {"this_property": ["r²SCAN+U single point, 6 runs (spin-polarised): from 16 s (14 atoms, 144 k-points) to 29 s (28 atoms, 72 k-points) on 16 vCPUs (AMD EPYC), summing to 2.1 min."]}}